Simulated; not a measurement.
{"formula": "CuNiV4O12", "space_group": "C2", "property": "lattice thermal conductivity", "of": {"temperature_K": 300}, "method": {"name": "the phonons' Boltzmann equation with three-phonon, four-phonon and isotope scattering but none by spins, and wave-like tunnelling between branches, on forces from r²SCAN+U", "program": "The DFT code, phono3py 4.13 and FourPhonon 1.3, with our own scripts for the force constants", "known_error": "In our test of r²SCAN near 300 K on 7 crystals with such strongly damped phonons, it was typically a factor of 1.4 from the measured value, and mostly too low. None of those was a metal or a magnet, or held hydrogen."}, "notes": ["The crystal is taken as perfectly ordered, and any mixing of its elements on one kind of site, as in a solid solution, would usually lower the conductivity, and greatly if their masses differ widely.", "The conductivity is a mean over directions, for the perfect lattice as it is at 0 K, whether or not that survives to this temperature.", "The force constants were fitted to the forces in 142 randomly displaced supercells, with Born charges found by perturbation theory with PBEsol+U, on the crystal as relaxed in that, with a U of 7 eV on Cu, 6.2 eV on Ni and 2.4 eV on V.", "The forces are those of the ferromagnetic state that was calculated, at 0 K. Heat that the spins carry is left out, and so is their scattering of phonons. That scattering would lower the lattice's part, above all where the spins are disordered. In our test at 300 K, MnF₂, MnO and MnTe, and NiO and Fe₂O₃ with a U, came out at 0.7 to 1.4 times their measured conductivities, but Cr₂O₃ at 3.4 times.", "The strongest bonds set the cubic forces' share, which says little of a loosely held atom.", "The carriers' medians are weighted by the heat that each mode carries, and that of the free path needn't be the product of the other two. These medians follow whichever modes still carry the heat, so more scattering can raise them.", "Branches are counted from the lowest at each wavevector.", "The phonons' mesh has 350 wavevectors, and a listed mode's share of the heat is that of all its equivalent wavevectors together. The modes nearest Γ also stand for the longer waves that the mesh misses, so their shares, and those of the lowest frequencies, depend on the mesh. The four-phonon rates are sampled at random, so the lifetime and share of a mode that is scattered mostly that way can be far off.", "Tunnelling between branches is in the conductivity, and is left out of the shares of the heat and of the medians.", "An element's sites are numbered in the order in which the structure lists them.", "The heat capacity and the diffusivity too are the vibrations' alone.", "Wavevectors q are in the reciprocal axes of the conventional cell.", "The remaining notes are on the crystal's structure and ground state.", "r²SCAN binds monovalent Cu in oxides too weakly against divalent Cu and the metal, by about 0.1 eV for each Cu atom in our test against measurement. So it makes Cu₂O unstable against CuO and Cu, though the real one is stable.", "r²SCAN+U can choose the wrong magnetic order, or give one to a crystal that really has none."], "caution": "Some of these results are doubtful; see the notes after them.", "structure": {"cell": {"a": 9.76, "b": 8.753, "c": 5.822, "beta": 109.39}, "sites": [["Cu", "2a", 0, -0.0021, 0], ["Ni", "2b", 0, 0.8363, 0.5], ["V", "4c", 0.1996, 0.5063, 0.4835], ["V", "4c", 0.205, 0.3229, 0.9915], ["O", "4c", 0.1103, 0.8376, 0.8924], ["O", "4c", 0.1203, 0.003, 0.4215], ["O", "4c", 0.1353, 0.4249, 0.1873], ["O", "4c", 0.1418, 0.4008, 0.6975], ["O", "4c", 0.1438, 0.6842, 0.4718], ["O", "4c", 0.1474, 0.1444, 0.9829]], "relaxed_in": "r²SCAN+U (U = 2.4 eV on Ni and 1 eV on V)", "starting_structure": "a calculated one from the Materials Project"}, "values": {"conductivity_W_per_m_K": 2.3, "conductivity_by_axis_W_per_m_K": {"a": 2.1, "b": 2.2, "c": 2.8}, "principal_conductivities_W_per_m_K": [1.8, 2.2, 2.9], "isotopically_pure_conductivity_W_per_m_K": 2.3, "conductivity_in_100_nm_grains_W_per_m_K": 2.0, "conductivity_by_axis_within_one_100_nm_grain_W_per_m_K": {"a": 1.9, "b": 1.8, "c": 2.5}, "frequency_below_which_heat_is_carried_in_100_nm_grains_cm-1": {"50%": 68, "90%": 411}, "percent_of_heat_by_the_lowest_three_branches_in_100_nm_grains": 56, "lattice_thermal_diffusivity_mm2_per_s": 0.99, "isochoric_heat_capacity_MJ_per_m3_K": 2.33, "heat_carriers": {"median_free_path_nm": 9.4, "median_speed_km_per_s": 2.6, "median_lifetime_ps": 3.4, "percent_of_heat_capacity_that_carries_half_the_heat": 1.1}, "frequency_below_which_heat_is_carried_cm-1": {"50%": 55, "90%": 327}, "percent_of_heat_by_frequency_cm-1": {"0 to 100": 69, "100 to 200": 15, "200 to 300": 5, "300 to 400": 3, "400 to 500": 0, "500 to 600": 2, "600 to 700": 1, "700 to 800": 4, "over 800": 2}, "percent_of_heat_by_branch": {"1": 25, "2": 23, "3": 15, "4": 4, "5": 3, "6": 2, "7 to 54": 29}, "modes_that_carry_the_most_heat": [{"branch": 3, "at": "q = (0, 1/5, 0)", "equivalent_wavevectors": 2, "frequency_cm-1": 40, "speed_km_per_s": 4.9, "lifetime_ps": 16, "percent_of_heat": 4.3}, {"branch": 1, "at": "q = (1/5, 1/5, 0)", "equivalent_wavevectors": 4, "frequency_cm-1": 30, "speed_km_per_s": 2.9, "lifetime_ps": 22, "percent_of_heat": 3.2}, {"branch": 1, "at": "q = (0, 0, 1/7)", "equivalent_wavevectors": 2, "frequency_cm-1": 22, "speed_km_per_s": 3.0, "lifetime_ps": 31, "percent_of_heat": 3.1}, {"branch": 1, "at": "q = (0, 1/5, 0)", "equivalent_wavevectors": 2, "frequency_cm-1": 20, "speed_km_per_s": 2.6, "lifetime_ps": 38, "percent_of_heat": 2.7}, {"branch": 2, "at": "q = (1/5, 1/5, 0)", "equivalent_wavevectors": 4, "frequency_cm-1": 32, "speed_km_per_s": 2.9, "lifetime_ps": 16, "percent_of_heat": 2.3}, {"branch": 2, "at": "q = (0, 0, 1/7)", "equivalent_wavevectors": 2, "frequency_cm-1": 26, "speed_km_per_s": 2.8, "lifetime_ps": 25, "percent_of_heat": 2.2}, {"branch": 3, "at": "q = (1/5, 0, 0)", "equivalent_wavevectors": 2, "frequency_cm-1": 42, "speed_km_per_s": 5.6, "lifetime_ps": 6.8, "percent_of_heat": 2.1}, {"branch": 2, "at": "q = (1/5, 0, 0)", "equivalent_wavevectors": 2, "frequency_cm-1": 24, "speed_km_per_s": 3.2, "lifetime_ps": 19, "percent_of_heat": 1.9}], "heat_capacity_weighted_anharmonic_linewidth_percent_of_frequency": 4.1, "cubic_forces_at_classical_thermal_displacements_percent_of_harmonic": 16, "four_phonon_percent_of_heat_carrying_phonons_scattering": 23, "tunnelling_percent_of_conductivity": 25}, "ground_state": {"method": "r²SCAN+U", "program": "dft", "energy_above_hull_meV_per_atom": 10, "magnetic_order": "ferromagnetic", "kind_of_order_is_decided_in_this_method": false}, "notes_on_the_results": {"notes": ["The direction of the lowest principal value lies 15° from the normal to b and c.", "The conductivity would be 27% higher without four-phonon scattering, and 1% lower in the relaxation-time approximation.", "Our own correction for the longest sound waves, which phono3py's mesh samples poorly, gives 11% of the conductivity.", "The grains' walls are taken to scatter every phonon. The conductivity in grains includes 0.58 W/(m K) of tunnelling, which was calculated again with the walls' scattering added to the modes' widths. The values by axis within one grain include tunnelling.", "Tunnelling isn't calculated again for the mean values without four-phonon scattering and with one isotope of each element, but is held at 0.57 W/(m K).", "By the fitted force constants, the lowest optical mode at Γ is 78 cm⁻¹, with 62% of its kinetic energy on O (21% on O3 and 20% on O6), 27% on V (14% on V1 and 13% on V2) and 11% on Cu; and the lowest mode of the waves that double the cell, at the zone-boundary point q = (1, 0, 0), is 15 cm⁻¹, with 57% of its kinetic energy on O (17% on O5 and 13% on O6) and 43% on V (24% on V1 and 19% on V2). Under 40 cm⁻¹ the fit can be off by tens of cm⁻¹, and can hide a weak instability. A mode can be low because its atoms are heavy, so these shares needn't show which atom is held most loosely.", "At 300 K its phonons are strongly damped. Heat then also shifts their frequencies, which is left out, and can change the value by a third or more.", "In its harmonic spectrum, by frozen waves, a mode at Γ or on the zone's boundary is too soft, beside the calculation's noise, to be sure of its frequency or that it's real.", "The remaining notes are on the crystal's structure and ground state.", "The magnetic order is undecided, since the lowest states are too close to rank with confidence.", "The crystal has moments on Cu, which has no U, and in our tests on such compounds the gap in r²SCAN+U was typically a third of HSE06's."]}, "run_times": {"this_property": ["Drawing of randomly displaced supercells: 4 s on 4 vCPUs (AMD EPYC).", "r²SCAN+U single point, 146 runs (spin-polarised): from 13 s (54 atoms, 9 k-points) to 3.9 min (90 atoms, 12 k-points) on 16 vCPUs, summing to 2.2 h.", "PBEsol+U single point, 5 runs (18 atoms, spin-polarised): from 18 s (30 k-points, light settings) to 56 s (168 k-points) on 4 vCPUs (Intel Xeon), summing to 2.6 min.", "PBEsol+U search for the lowest filling of the orbitals, 2 runs (18 atoms, 12 k-points, spin-polarised, light settings): 7 to 74 s each on 4 vCPUs.", "PBEsol+U relaxation (18 atoms, 45 k-points, spin-polarised, 6 steps): 37 s on 4 vCPUs (AMD EPYC 9R45).", "PBEsol+U single point with band energies, 2 runs (18 atoms, 168 k-points, spin-polarised): 48 s (bands at 29 k-points) and 3.3 min (bands at 108 k-points) on 4 vCPUs.", "PBEsol+U DFPT permittivity and Born charges with their ground state (18 atoms, 60 k-points, further k-points of its own for the field's response, spin-polarised): 67 s on 16 vCPUs (AMD EPYC).", "phono3py and FourPhonon, phonon Boltzmann transport with three-phonon scattering and randomly sampled four-phonon processes, after a fit of force constants to given forces (18 atoms, 350 three-phonon q-points): 10 min on 16 vCPUs (Intel Xeon).", "Together these used 38 vCPU-hours."]}}